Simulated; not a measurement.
{"formula": "Cs2SrU3Se8", "space_group": "R3m", "property": "refractive index and optical absorption", "method": {"name": "r²SCAN+rVV10 by independent particles, moved to HSE06's gap, without excitons, local fields, phonons or spin–orbit coupling", "program": "dft", "known_error": "We have no test on magnets, and in our tests on 54 other crystals with direct gaps over 1.2 eV, it missed the refractive index measured below the gap by 3% on average."}, "notes": ["Spin–orbit coupling, which is left out, splits a partly filled f shell, and may change the gap and this spectrum markedly.", "The onsets share the error of HSE06's gap. We have no test on such magnets, and in our tests on four magnetic dioxides of actinides HSE06 missed the measured gap by 0.3 eV on average.", "Coordinates of k are in the reciprocal axes of the conventional cell.", "The remaining notes are on the crystal's structure and ground state.", "A partly filled 5f shell has several states in r²SCAN, and a calculation can end in one that is up to 0.1 eV per atom above the lowest, with another gap and another ranking of the magnetic orders.", "The ground state's moments on uranium are the spins alone, without the orbital moments that spin–orbit coupling brings. The real moments on uranium, and their order, may be quite different, or they may vanish.", "r²SCAN puts the filled 5f levels of uranium too high and the empty ones too low, so the real gap may be much wider than r²SCAN's.", "r²SCAN+rVV10 can choose the wrong magnetic order, or give one to a crystal that really has none."], "caution": "Some of these results are doubtful; see the notes after them.", "structure": {"cell": {"a": 8.518, "c": 26.406}, "sites": [["Cs", "3a", 0, 0, 0], ["Cs", "3a", 0, 0, 0.3473], ["Sr", "3a", 0, 0, 0.5072], ["U", "9b", 0.1647, 0.8353, 0.8309], ["Se", "3a", 0, 0, 0.2186], ["Se", "3a", 0, 0, 0.773], ["Se", "9b", 0.1586, 0.8414, 0.1075], ["Se", "9b", 0.1826, 0.8174, 0.5581]], "relaxed_in": "r²SCAN+rVV10", "starting_structure": "a calculated one from the Alexandria database"}, "values": {"refractive_index_at_long_wavelengths": 2.2, "electronic_permittivity": 4.84, "refractive_index_at_589_nm": 2.51, "refractive_index_at_589_nm_by_polarisation": {"across c": 2.74, "along c": 1.98}, "birefringence_at_long_wavelengths": 0.4, "birefringence_at_589_nm": 0.759, "abbe_number": null, "onset_of_direct_absorption_at_1_per_μm_eV": 2.56, "onset_above_band_gap_eV": 0.29, "onset_of_direct_absorption_at_10_per_μm_eV": 2.6, "direct_absorption_at_589_nm_per_μm": 0, "efficiency_of_an_ideal_solar_cell_0.5_μm_thick_by_direct_absorption_percent": 10.0}, "ground_state": {"method": "r²SCAN+rVV10", "program": "dft", "energy_above_hull_meV_per_atom": 41, "magnetic_order": "ferromagnetic", "kind_of_order_is_decided_in_this_method": false}, "notes_on_the_results": {"notes": ["Every transition is moved up by 2.06 eV, which makes the least direct gap 2.47 eV, as in HSE06. The band gap in HSE06 is 2.28 eV, and without phonons nothing is absorbed between the two.", "The transition across r²SCAN+rVV10's least direct gap, at a point near k = (0.33, 0.33, 0.5), is forbidden or nearly so: its Kane energy 2|p|²/m is under 0.01 eV. The first transition at that point whose mean Kane energy is 1 eV or more lies 2.52 eV higher.", "Some polarisation reaches 1 per μm at 2.56 eV, and at 3.25 eV all of them do, a spread of 0.69 eV. By axis, it is first reached at 2.56 eV across c and 3.25 eV along c.", "Up to 9 eV, the mean ε₂, smoothed by 0.1 eV, has peaks of 9.7 at 2.7 eV and 4.7 at 6.0 eV.", "The mean index rises by 1.0742 from 656 to 486 nm, for an Abbe number of 1.4, which doesn't count, since the crystal absorbs at or near those wavelengths.", "Sunlight (AM1.5G) offers 9.3 mA/cm² above the band gap of 2.28 eV, of which a film 500 nm thick on a mirror, with no reflection at its front, absorbs 5.6 by direct transitions. With only the radiative loss of a perfect absorber with that gap, a film's efficiency would be 10.0%. That is as uncertain as the absorption near the edge.", "The shift exceeds the gap that it corrects, so the strength of the absorption near the edge is uncertain. Where that absorption is strong, the index is uncertain too, even at long wavelengths. In a magnet one shift for all transitions is crude, and those within an ion's own shell, which colour many such crystals, are missing. With uranium, spin–orbit coupling could lower the edge by anything from almost nothing to about 1.2 eV, and no value from this spectrum is corrected for that. If p, d or f levels of uranium form a band edge, spin–orbit coupling mixes them, which can brighten a weak or forbidden transition, though not one that parity forbids, and can shrink the spread between polarisations. r²SCAN+rVV10 misplaces the f levels of uranium, so the transitions from or to them are unreliable.", "The remaining notes are on the crystal's structure and ground state.", "The magnetic order is undecided, since the lowest states are too close to rank with confidence."]}, "run_times": {"this_property": ["HSE06 single point with band energies (14 atoms, 16 k-points, bands at 3 k-points, spin-polarised): 6.4 min on 16 vCPUs (AMD EPYC).", "HSE06 single point with band energies (14 atoms, 16 k-points, bands at 3 k-points, spin-polarised): 7.2 min on 32 vCPUs (Intel Xeon).", "PBEsol+U single point, 2 runs (14 atoms, 9 k-points, spin-polarised): 39 s to 6.4 min each on 4 vCPUs (Intel Xeon).", "PBEsol+U search for the lowest filling of the orbitals (14 atoms, 9 k-points, spin-polarised, light settings): 7.8 min on 4 vCPUs (Intel Xeon).", "r²SCAN+rVV10 single point with independent-particle optics, 2 runs (14 atoms, 98 k-points, spin-polarised): 4.0 min (1 k-point for the optics, 61 empty bands) and 8.2 min (134 empty bands, k·p interpolation between the k-points) on 16 vCPUs.", "Together these used 9.8 vCPU-hours."]}}